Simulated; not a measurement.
{"formula": "TiRuTe", "space_group": "F-43m", "property": "large polarons", "method": {"name": "r²SCAN, by Fröhlich's model and Feynman's solution of it, from the band masses, the Born charges and the vibrations at Γ", "program": "dft", "known_error": "In our tests on six simple semiconductors and halides, the electrons' coupling lay within 20% of the value that follows from measurements in five (listed by Devreese, arXiv:cond-mat/0004497) and was half of it in CuCl (whose measured phonon we took from memory), and holes, edges of d or f bands and compounds of Pb, Bi or Po weren't tested."}, "notes": ["Spin–orbit coupling is left out. Where an edge is made of the levels of Te, other than s levels, it can change that carrier's mass severalfold, and the other values change with the mass.", "Masses are in electron masses, at the polar phonons' energy from each band edge, and α is the Fröhlich coupling. The model leaves out short-range forces, which can trap a carrier whatever its α."], "caution": "Some of these results are doubtful; see the notes after them.", "structure": {"cell": {"a": 6.103}, "sites": [["Ti", "4a", 0, 0, 0], ["Ru", "4c", 0.25, 0.25, 0.25], ["Te", "4b", 0.5, 0.5, 0.5]], "relaxed_in": "r²SCAN", "starting_structure": "a calculated one from the Open Quantum Materials Database"}, "values": {"electron_frohlich_coupling": 0.372, "electron_polaron_binding_meV": 14, "electron_polaron_mass_m_e": 0.7, "hole_frohlich_coupling": 0.447, "hole_polaron_binding_meV": 17, "hole_polaron_mass_m_e": 0.93, "mean_longitudinal_polar_phonon_meV": 37}, "ground_state": {"method": "r²SCAN", "program": "dft", "energy_above_hull_meV_per_atom": 40, "magnetic_order": "none"}, "notes_on_the_results": {"notes": ["ε∞ is 17.20 and ε₀ is 29.3, and 1/ε∞ − 1/ε₀, as a mean over directions, is 0.0240. The longitudinal polar modes that screen most lie at about 37 meV.", "Electrons, at X: the conductivity mass is 0.66, and α uses ⟨√m⟩² = 0.66. Summed over the polar modes, α is 0.37, and with a mean phonon of 37 meV the length √(ħ/2mω) is 12.4 Å. The polaron is bound by 14.0 meV, and its mass is 0.70.", "Holes, at Γ: the conductivity mass is 0.85, and α uses ⟨√m⟩² = 0.95, over 3 bands. Summed over the polar modes, α is 0.45, and with a mean phonon of 37 meV the length √(ħ/2mω) is 10.3 Å. The polaron is bound by 16.8 meV, and its mass is 0.93. With the band's anisotropy, the coupling is taken to add to the polaron's mass as α = 0.51 would in a round band. By direction and band, the masses run from about 0.25 to 4.8 or more, so one mass stands for them only roughly.", "With so narrow a calculated gap, ε∞ and a light band's mass can be far off, and the polarons' values with them.", "The remaining notes are on the crystal's structure and ground state.", "Without spin–orbit coupling, a narrow gap in r²SCAN of a compound of Sb, Te, Hg or Tl can be too wide as well as too narrow."]}, "run_times": {"this_property": ["r²SCAN DFPT Γ-point phonons, permittivity and Born charges with their ground state (3 atoms, 7×7×7 k-mesh, further k-points of its own for the field's response): 20 s on 4 vCPUs (Intel Xeon).", "r²SCAN single point with band energies, 2 runs (3 atoms, 6×6×6 k-mesh): 7 s (bands at 56 k-points) and 7 s (bands at 49 k-points) on 4 vCPUs (Intel Xeon).", "Together these used 2.3 vCPU-minutes."]}}